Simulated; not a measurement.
{"formula": "HoAsO4", "space_group": "I4_1/amd", "property": "point defect", "of": {"defect": "interstitial As"}, "method": {"name": "DD-RSH-CAM supercell at one k-point, with the atoms held where r²SCAN left them after a search in PBEsol, and corrected for its size", "program": "VASP 6.6.1, with our DFT code for the band gap and the permittivities, and pydefect 0.10.1 for the correction"}, "notes": ["Charges from +5 to −1 were calculated, in a supercell of 72 atoms whose images lie 9.9 Å apart. There, at one mean-value k-point, away from Γ, VASP relaxed 26 defect structures with PBEsol, and then, with r²SCAN, the best at each charge that the defect held. A relaxation stops, often at its first step in the second functional, once it is predicted to gain under 4 meV more in the first or 8 meV in the second, and that gain is counted. One that runs out of steps may have up to 50 meV left. The size correction (after Kumagai and Oba) uses a static permittivity of 8.8 to 10.1 by axis.", "VASP then ran DD-RSH-CAM on seven of the defect's structures and on the perfect cell, with the atoms held. Those are the states that were stable in r²SCAN or might become so, and the hybrid hasn't tested any other charge. The valence-band top is the perfect cell's highest level, moved by r²SCAN's step from its k-point to the true top, and the gap of 8.1 eV is DD-RSH-CAM's by our DFT code. The 4f electrons of Ho are held in the core, so any band edge, level or trapping that they would bring is left out. DD-RSH-CAM's share of exact exchange falls from 100% at short range to 30% at long range, which is the inverse of the crystal's electronic permittivity, and is half way between at 0.3 Å.", "Only its likeliest places were calculated, so a lower one may have been missed. Only the nearest neighbours are listed, so longer bonds may be left out.", "In our tests on nine oxides of Zn, Cd or main-group metals, DD-RSH-CAM's gap was always wider than the measured one, by 0.7 eV on average. So this gap may be too wide, and levels may lie nearer one edge or both than is given.", "The remaining notes are on the crystal's structure and ground state.", "Ho is calculated as trivalent, with its 4f electrons held in the core, so their moment and levels are left out. Its PAW file is pslibrary's, regenerated with an added f projector that was set by agreement with VASP.", "The gap in r²SCAN is usually too narrow, but the 4f levels that are left out, above all Pr's and Tb's, can really lie inside a wide gap, and make the real one narrower still."], "caution": "Some of these results are doubtful; see the notes after them.", "structure": {"origin_choice": 2, "cell": {"a": 7.027, "c": 6.264}, "sites": [["Ho", "4a", 0, 0.75, 0.125], ["As", "4b", 0, 0.25, 0.375], ["O", "16h", 0, 0.068, 0.1995]], "relaxed_in": "r²SCAN", "starting_structure": "a calculated one from the Materials Project"}, "values": {"host_band_gap_eV": 8.12, "stable_charges": [5, 3, 1, -1], "further_charges_may_be_stable": true, "transition_levels": [{"charges": "+5/+3", "above_valence_band_eV": 2.55, "below_conduction_band_eV": 5.57}, {"charges": "+3/+1", "above_valence_band_eV": 3.75, "below_conduction_band_eV": 4.37}, {"charges": "+1/-1", "above_valence_band_eV": 5.61, "below_conduction_band_eV": 2.51}]}, "ground_state": {"method": "r²SCAN", "program": "our DFT code", "energy_above_hull_meV_per_atom": 0, "magnetic_order_without_4f_moments": "none"}, "notes_on_the_results": {"notes": ["As the Fermi level rises through the gap, the defect's charge goes from +5 to +3, then +1, then −1. (+5/+3) lies 2.55 eV above the valence-band top and 5.57 eV below the conduction-band bottom. It takes more than one electron at once (negative U), and there the charge +4 lies 0.48 eV higher. (+3/+1) lies 3.75 eV above the valence-band top and 4.37 eV below the conduction-band bottom. It takes more than one electron at once (negative U), and there the charge +2 lies 0.28 eV higher. (+1/−1) lies 5.61 eV above the valence-band top and 2.51 eV below the conduction-band bottom. It takes more than one electron at once, but there the charge 0 lies 0.02 eV higher, so near that a negative U isn't shown.", "Counting from the valence-band top, the study from r²SCAN's energies, in HSE06's gap of 6.1 eV, has (+5/+3) at 0.98 eV; (+3/+1) at 2.27 eV; (+1/0) at 4.14 eV; (0/−1) at 4.55 eV. That puts (+5/+3) 5.10 eV, (+3/+1) 3.80 eV, (+1/0) 1.93 eV and (0/−1) 1.53 eV below HSE06's conduction-band bottom.", "At a charge of +3, it has 5 O at 1.94 to 2.18 Å. At a charge of +1, it has 2 O at 1.70 to 1.82 Å, and one As atom has moved 1.2 Å away from it. At a charge of +5, it has 6 O at 1.69 to 1.97 Å, and one O atom has moved 1.0 Å towards it. At a charge of −1, it has 1 O at 1.79 Å, and one O atom has moved 0.9 Å away from it.", "At a charge of +4, DD-RSH-CAM leaves a force of 2.0 eV/Å, net of any in the perfect cell, on an atom of a localised state that misses being stable by 0.48 eV, so that state might gain up to some tenths of an eV by relaxing.", "At a charge of +5 the correction for the cell's size is 6.1 eV. It takes the charge as a point, and hasn't been tested here at so high a charge, so what rests on that state is less sure than usual.", "The remaining notes are on the crystal's structure and ground state.", "Only estimates put some other structures of this formula higher, so one may still be lower. They rest partly on a stored DFT result in our DFT code's r²SCAN+rVV10, shifted by a fit to the scale of our DFT code's r²SCAN, and partly on a structure that a learned potential relaxed, and DFT didn't."], "on_the_method": {"known_error": "This sort of defect wasn't checked systematically, but donors' levels deeper than 0.1 eV were 0.4 eV from measured ones on average, and anion vacancies' 0.2 eV."}}, "run_times": {"this_property": ["Our DFT code, r²SCAN DFPT permittivity and Born charges with their ground state (12 atoms, 4×4×4 k-mesh, 4×4×4 k-mesh for the field's response in a reduced basis, 8×8×8 k-mesh for the sum of the electric susceptibility): 1.9 min on 4 vCPUs (Intel Xeon 6975P-C).", "Our DFT code, RPA@r²SCAN dielectric matrix at one q-point with its ground state (12 atoms, 4 k-points, 645 empty bands, 150 eV screening cutoff): 8 s on 16 vCPUs (AMD EPYC).", "Our DFT code, DD-RSH-CAM single point (12 atoms, 32 k-points): 15 s on 16 vCPUs (AMD EPYC).", "Our DFT code, DD-RSH-CAM's screened stand-in single point with band energies (12 atoms, 32 k-points, bands at 2 k-points): 29 s on 16 vCPUs (AMD EPYC).", "Our DFT code, r²SCAN single point (12 atoms, 4×4×4 k-mesh): 6 s on 4 vCPUs (AMD EPYC).", "Our DFT code, HSE06 single point with band energies (12 atoms, 32 k-points, bands at 2 k-points): 26 s on 16 vCPUs (AMD EPYC).", "Our DFT code, r²SCAN single point with band energies (12 atoms, 5×5×5 k-mesh, bands at 4 k-points): 6 s on 4 vCPUs (AMD EPYC).", "Our DFT code, r²SCAN DFPT Γ-point phonons, permittivity and Born charges with their ground state (12 atoms, 4×4×4 k-mesh, 4×4×4 k-mesh for the field's response in a reduced basis, 8×8×8 k-mesh for the sum of the electric susceptibility): 3.0 min on 16 vCPUs (AMD EPYC).", "pydefect, finite-size charge corrections, 38 runs: 2 to 4 s each on 4 vCPUs (AMD EPYC), summing to 96 s.", "Its runs, timed or not, include those on the perfect crystal, and the semilocal search for the defect's structures."]}}